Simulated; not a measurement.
{"formula": "C10H18N2O5", "space_group": "P2_1", "property": "relaxed structure and formation energy", "method": {"name": "r²SCAN+rVV10", "program": "dft", "known_error": "On molecular and organic crystals with hydrogen in our tests, none with a Hubbard U, it put 14 formation energies 0.1 eV per atom below their measured enthalpies, and made volumes 5% too small, on average. Its competing phases and elements may have used any of our builds. Put on one zero, their energies agreed within 0.13 meV per atom in nine of ten, but about one magnetic run in fifty ended in another state."}, "notes": ["The hull is built from a list of measured and predicted phases of these elements, in the same method. Most of those were relaxed by a learned potential and then loosely by DFT, which in a few left the potential's cell as it was.", "The formation energy leaves out zero-point energy, which matters with so much hydrogen, and in our tests those of compounds rich in N–H bonds lay 0.06 to 0.19 eV per atom below their measured enthalpies.", "The cohesive energy is relative to free atoms, and not to free molecules.", "An organic compound can lie far above the hull and still keep, since its bonds change only over high barriers.", "The groups are judged by their atoms' distances, and leave out bonds to metals.", "A label such as C1 counts that element's sites, in the structure's order.", "The formation energy is relative to graphite, H₂ molecules, O₂ molecules and N₂ molecules.", "Our list of phases has no other structure of this formula, so none was compared.", "In a crystal of molecules, the gap in r²SCAN+rVV10 was typically 35 to 45% narrower than by G₀W₀ in our tests."], "structure": {"cell": {"a": 6.298, "b": 5.479, "c": 16.449, "beta": 97.9}, "sites": [["C", "2a", 0.0214, 0, 0.2062], ["C", "2a", 0.0393, 0.2629, 0.7544], ["C", "2a", 0.1408, 0.5747, 0.8674], ["C", "2a", 0.1762, 0.3863, 0.9358], ["C", "2a", 0.2221, 0.2483, 0.5257], ["C", "2a", 0.2576, 0.0596, 0.6671], ["C", "2a", 0.281, 0.4958, 0.0152], ["C", "2a", 0.3666, 0.1026, 0.5902], ["C", "2a", 0.4123, 0.7198, 0.3908], ["C", "2a", 0.4092, 0.9232, 0.7329], ["H", "2a", 0.0343, 0.1496, 0.2504], ["H", "2a", 0.0245, 0.3083, 0.9493], ["H", "2a", 0.0591, 0.1755, 0.516], ["H", "2a", 0.0859, 0.7469, 0.8907], ["H", "2a", 0.1197, 0.9397, 0.6497], ["H", "2a", 0.2132, 0.4387, 0.5449], ["H", "2a", 0.2473, 0.0164, 0.1229], ["H", "2a", 0.2778, 0.7778, 0.1856], ["H", "2a", 0.2597, 0.4412, 0.6963], ["H", "2a", 0.2852, 0.2457, 0.4671], ["H", "2a", 0.2922, 0.6153, 0.8451], ["H", "2a", 0.2734, 0.2323, 0.9203], ["H", "2a", 0.3052, 0.6094, 0.3477], ["H", "2a", 0.3568, 0.0579, 0.2203], ["H", "2a", 0.3392, 0.7376, 0.447], ["H", "2a", 0.4001, 0.4141, 0.1262], ["H", "2a", 0.3881, 0.919, 0.5663], ["H", "2a", 0.4229, 0.9028, 0.3652], ["O", "2a", 0.0399, 0.568, 0.2274], ["O", "2a", 0.3138, 0.7132, 0.0264], ["O", "2a", 0.3267, 0.3309, 0.074], ["O", "2a", 0.4517, 0.705, 0.7165], ["O", "2a", 0.4812, 0.0366, 0.797], ["N", "2a", 0.1769, 0.2818, 0.6993], ["N", "2a", 0.2385, 0.9605, 0.1818]], "relaxed_in": "r²SCAN+rVV10", "before_relaxation": {"source": "a measured one from the Crystallography Open Database", "space_group": "P2_1", "cell": {"a": 6.487, "b": 5.505, "c": 16.741, "beta": 97.22}, "sites": [["C", "2a", 0.0116, 0, 0.2036], ["C", "2a", 0.0502, 0.2621, 0.7575], ["C", "2a", 0.1429, 0.5775, 0.8686], ["C", "2a", 0.185, 0.3861, 0.9346], ["C", "2a", 0.2205, 0.2308, 0.5339], ["C", "2a", 0.274, 0.0565, 0.675], ["C", "2a", 0.2777, 0.4984, 0.0136], ["C", "2a", 0.3717, 0.0989, 0.5969], ["C", "2a", 0.4182, 0.7264, 0.3904], ["C", "2a", 0.4259, 0.9254, 0.7385], ["H", "2a", 0.0192, 0.125, 0.2431], ["H", "2a", 0.056, 0.305, 0.942], ["H", "2a", 0.083, 0.158, 0.5318], ["H", "2a", 0.0896, 0.725, 0.8922], ["H", "2a", 0.157, 0.95, 0.6618], ["H", "2a", 0.213, 0.402, 0.5485], ["H", "2a", 0.227, 0.008, 0.126], ["H", "2a", 0.254, 0.795, 0.183], ["H", "2a", 0.257, 0.407, 0.7012], ["H", "2a", 0.269, 0.217, 0.4812], ["H", "2a", 0.275, 0.62, 0.8493], ["H", "2a", 0.28, 0.265, 0.9182], ["H", "2a", 0.324, 0.636, 0.351], ["H", "2a", 0.328, 0.044, 0.213], ["H", "2a", 0.36, 0.734, 0.4415], ["H", "2a", 0.394, 0.395, 0.107], ["H", "2a", 0.3946, 0.946, 0.5758], ["H", "2a", 0.4359, 0.891, 0.3704], ["O", "2a", 0.0331, 0.5706, 0.2276], ["O", "2a", 0.2977, 0.7141, 0.0251], ["O", "2a", 0.3251, 0.3327, 0.0706], ["O", "2a", 0.468, 0.7073, 0.723], ["O", "2a", 0.4966, 0.0416, 0.8006], ["N", "2a", 0.1942, 0.2811, 0.7069], ["N", "2a", 0.2243, 0.9602, 0.1802]]}}, "values": {"formation_energy_eV_per_atom": -0.459, "energy_above_hull_meV_per_atom": 104, "cohesive_energy_eV_per_atom": 4.54, "band_gap_eV": 5.28, "gap_is_direct": false, "least_direct_gap_eV": 5.33, "density_g_per_cm3": 1.45, "volume_Å3_per_atom": 8.03, "magnetic_order": "none", "covalent_groups_of_non_metals_per_formula_unit": {"C10H18N2O5": 1}, "dimensions_of_bonding": 0, "is_polar": true, "nearest_neighbours_Å": {"H–N": 1.02, "H–O": 1.02, "C–H": 1.09, "C–O": 1.22}, "neighbours": {"C1 and C6": "1 H at 1.09 to 1.10 Å, 1 N at 1.45 to 1.49 Å and 2 C at 1.52 to 1.54 Å", "C2": "1 O at 1.23 Å, 1 N at 1.34 Å (O–C–N 124°) and 1 C at 1.52 Å", "C3 and C4": "2 H at 1.09 to 1.10 Å (106° apart) and 2 C at 1.50 to 1.53 Å (C–C–C 112 to 115°)", "C5 and C9": "3 H at 1.09 Å and 1 C at 1.52 to 1.53 Å", "C7 and C10": "2 O at 1.22 to 1.33 Å (123 to 126° apart) and 1 C at 1.50 to 1.54 Å", "C8": "1 H at 1.09 Å and 3 C (1 at 1.52, 1 at 1.53 and 1 at 1.54 Å)", "H1, H2, H3, H4, H5, H6, H10, H11, H12, H13, H15, H17 and H18": "1 C at 1.09 to 1.10 Å", "H7 and H9": "1 N at 1.02 Å, facing 1 O at 1.88 to 1.99 Å (N–H···O 134 to 165°)", "H8": "1 N at 1.03 Å, facing 1 O at 2.00 Å (N–H···O 145°)", "H14": "1 N at 1.05 Å, facing 1 O at 1.69 Å (N–H···O 178°)", "H16": "1 O at 1.02 Å, facing 1 O at 1.53 Å (O–H···O 178°)", "O1, O2, O4 and O5": "1 C at 1.22 to 1.26 Å", "O3": "1 H at 1.02 Å and 1 C at 1.33 Å", "N1": "1 H at 1.02 Å and 2 C at 1.34 and 1.45 Å (C–N–C 118°)", "N2": "3 H (1 at 1.02, 1 at 1.03 and 1 at 1.05 Å) and 1 C at 1.49 Å"}, "lowest_mixture_of_other_formulas": [{"formula": "NH3·H2O", "space_group": "Pbca", "share_of_atoms": 0.4, "formation_energy_eV_per_atom": -0.675}, {"formula": "C", "share_of_atoms": 0.271}, {"formula": "H2O", "space_group": "R-3", "share_of_atoms": 0.257, "formation_energy_eV_per_atom": -1.067, "structure_is_from": "the Materials Project"}, {"formula": "CH4", "space_group": "I-43m", "share_of_atoms": 0.071, "formation_energy_eV_per_atom": -0.258, "structure_is_from": "the Materials Project"}], "energy_above_that_mixture_meV_per_atom": 104}, "measured": ["Measured at 120 K: a = 6.487 Å, b = 5.505 Å, c = 16.741 Å and β = 97.22° (Acta Crystallographica B, 1996; COD 2101635). The relaxed volume is 5.2% smaller. In the measured cell, the relaxed fractional coordinates put every atom but H within 0.17 Å of its measured place, and every H within 0.34 Å. A measured place of H is often rough, above all where it was found with X-rays, which hardly see H and put it too near the atom that it is bonded to."], "notes_on_the_results": {"notes": ["DFT reaches this structure both by itself and after a learned potential has taken the relaxation's first steps. No distortion of lower symmetry was looked for, except any that an order of spins or orbitals brings, so the crystal may be unstable against one.", "Its volume ends 5% smaller than in the measured structure from which it began. The calculation leaves out thermal and zero-point expansion.", "The strongest bonds, judged by their lengths, form separate C₁₀H₁₈O₅N₂ groups, and the shortest contact between those is H–O at 1.53 Å. Between atoms other than H it is O–O at 2.56 Å.", "No moments survive from a start with parallel spins.", "The band gap is indirect, from Γ to the zone-boundary point k = (0, 0.5, 0.5). The least direct gap lies at the zone-boundary point k = (0.5, 0, −0.5). Here k is in the reciprocal axes of the conventional cell."]}, "run_times": {"relaxation_and_ground_state": ["The learned potential PET-MAD, first guess at the structure, which DFT may not use (70 atoms): 67 s on 4 vCPUs (AMD EPYC).", "r²SCAN+rVV10 single point, 2 runs (70 atoms, 18 k-points, spin-polarised): 17 to 20 s each on 16 vCPUs (Intel Xeon).", "r²SCAN+rVV10 relaxation, 3 runs (70 atoms): from 40 s (12 k-points, 11 steps) to 82 s (18 k-points, 14 steps) on 16 vCPUs (Intel Xeon), summing to 2.9 min.", "r²SCAN+rVV10 single point with band energies, 3 runs (70 atoms, 18 k-points): from 16 s (bands at 10 k-points) to 65 s (bands at 57 k-points) on 16 vCPUs (Intel Xeon), summing to 1.9 min.", "Together these used 91 vCPU-minutes."]}}